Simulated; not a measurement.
{"material": "amorphous Si₀.₇Nb₀.₃O₂.₁₅ on monolayer MoS₂", "family": "amorphous insulators on monolayer channels", "design": {"channel": "MoS2", "host": "Si", "guest": "Nb", "share": 0.3, "nitrogen": 0}, "what": "one periodic stack of amorphous Si₀.₇Nb₀.₃O₂.₁₅ and monolayer MoS₂, with two interfaces", "formula": "Mo12Nb12H8O90S24Si28", "method": "A stack is periodic, with one perfect trigonal prismatic sheet of 12 formula units between the two faces of a film of the insulator. The film was melted and quenched alone by the learned potential PET-MAD, with every mass set to 25 u, and four hydrogens on each face, which extra anions balance (two H₂O in an oxide). Restraints kept it within 21 Å, the anions apart, and each hydrogen on an anion near its face. That potential, with D3's dispersion, laid the sheet on the film and set the stack's height. Then r²SCAN+rVV10 relaxed its atoms for up to about eight steps at Γ, and r²SCAN at one other k-point lined up the sheet and the film's middle by the potentials at their atoms. The insulator's edges are medians over 6 cells of the glass alone, which PET-MAD quenched and r²SCAN relaxed. They are from PBE0 with 1/ε∞ of exact exchange, in one snapshot of PET-MAD's zero-point and 300 K vibrations. The sheet is cut from the 2H crystal, as r²SCAN+rVV10 relaxes that. Its edges are the free sheet's in HSE06, each moved as spin–orbit coupling moves r²SCAN's. The code is our DFT code, but for the crystal, the spin–orbit shifts and the glass's ε∞, which are VASP's.", "check_against_measurements": {"summary": "This method failed its check, against 20 barriers for holes by photoemission on MoS₂ and WS₂ of one or more layers. A change of insulator was 1.31 eV off (root mean square), where 0.5 was allowed and predicting no change gives 1.28. The values were 1.0 eV off, and the worst, one each of TiO₂ and ZnO, 2.5 eV. Three changes of channel on silica were 0.95 eV off, against 0.57. Six conduction edges by internal photoemission were from 0.4 eV too low to 1.4 eV too high. These figures are from before hydrogen was tethered to the anions in the melt. The channel's gap, which the barrier for electrons subtracts, is unchecked, as are the density, the permittivity and the bonds.", "properties": {}}, "caveats": ["The barriers rest on the dipoles of the film's faces, which the potential and the assumed amount of hydrogen set, and the standard errors leave that out. The potential feels no long-range field, and nothing keeps a film unpolarised. So a stack's barriers are for the film's middle, between faces whose own can differ by 2 eV. An insulator that is grown on a sheet may meet it quite differently, and its screening of the sheet's gap isn't included.", "A stack has a gap if r²SCAN gives it over 0.3 eV at its one k-point. The others are averaged in, and the mean is unsound if they are the majority.", "By our own rule, a cell is partly crystallised if its cations' strongest Bragg peak is over half a perfect crystal's. Glassy ones have 0.15 to 0.4 of it, and some lie between.", "The hybrid's gaps of these glasses can miss those of real films by about 2 eV either way. Silica's is 9.9 eV against a measured 8.9 (Afanas'ev and Stesmans, 2000).", "The quick quench leaves defects in some films, such as molecules of water, or silicon with under four anions."], "against_photoemission": "This very pair wasn't compared. In the check's SiO₂ on monolayer MoS₂, the insulator's conduction edge over the channel's valence edge is 1.41 eV above one group's measured value. In the check's SiO₂ on multilayer MoS₂, the insulator's conduction edge over the channel's valence edge is 0.97 eV above one group's measured value. This design may miss by another amount.", "this_stack": {"electron_barrier_ev": 2.035, "hole_barrier_ev": 3.432, "r2scan_gap_at_one_k_point_ev": 1.187}, "mean_of_all_stacks": {"electron_barrier_ev": 1.332, "hole_barrier_ev": 4.138, "percent_with_a_gap": 87.5}, "partly_crystallised": false, "strongest_bragg_peak_of_the_cations": 0.224, "closest_pair_across_without_hydrogen": {"atoms": "S–O", "angstrom": 2.92}, "hydrogens_on_no_anion": 0, "oxygens_with_two_or_more_hydrogens": 1, "silicons_with_under_four_anions": 0, "quench_ps": 13.8, "structure_from_learned_potential": {"lattice_angstrom": [[11.0, 0.0, 0.0], [-5.5, 9.526, 0.0], [0.0, 0.0, 28.044]], "sites_fractional": [["Mo", 0.1626, 0.6745, 0.0473], ["S", 0.8287, 0.3398, 0.9922], ["S", 0.8276, 0.3413, 0.1029], ["Mo", 0.3288, 0.0071, 0.047], ["S", 0.9949, 0.6736, 0.9921], ["S", 0.9952, 0.6739, 0.1026], ["Mo", 0.1623, 0.1737, 0.0471], ["S", 0.8292, 0.8413, 0.9921], ["S", 0.8285, 0.8405, 0.103], ["Mo", 0.3296, 0.5082, 0.0472], ["S", 0.9965, 0.176, 0.9925], ["S", 0.9964, 0.1744, 0.1029], ["Mo", 0.4957, 0.8422, 0.047], ["S", 0.1627, 0.5076, 0.9922], ["S", 0.1636, 0.5089, 0.103], ["Mo", 0.4952, 0.3401, 0.047], ["S", 0.161, 0.0062, 0.9919], ["S", 0.1622, 0.0074, 0.1025], ["Mo", 0.6622, 0.6745, 0.0471], ["S", 0.3289, 0.341, 0.9916], ["S", 0.3283, 0.3402, 0.1022], ["Mo", 0.8287, 0.0076, 0.0475], ["S", 0.4959, 0.6754, 0.9916], ["S", 0.496, 0.6769, 0.102], ["Mo", 0.662, 0.1738, 0.0476], ["S", 0.3288, 0.8407, 0.9916], ["S", 0.3292, 0.8415, 0.1027], ["Mo", 0.8282, 0.5067, 0.0471], ["S", 0.4966, 0.1739, 0.9919], ["S", 0.495, 0.174, 0.1027], ["Mo", 0.995, 0.8404, 0.0475], ["S", 0.6617, 0.5071, 0.9916], ["S", 0.6618, 0.5074, 0.1023], ["Mo", 0.9956, 0.3415, 0.0479], ["S", 0.6623, 0.0083, 0.9921], ["S", 0.6619, 0.0077, 0.103], ["O", 0.478, 0.4476, 0.7386], ["O", 0.7536, 0.9389, 0.5658], ["O", 0.5735, 0.2173, 0.4896], ["Si", 0.4328, 0.5677, 0.2353], ["O", 0.5338, 0.9057, 0.7024], ["Si", 0.538, 0.764, 0.6867], ["O", 0.9545, 0.0114, 0.636], ["O", 0.1642, 0.2013, 0.2782], ["Si", 0.1918, 0.0073, 0.5092], ["Si", 0.8926, 0.32, 0.6753], ["Si", 0.3379, 0.3113, 0.7595], ["O", 0.8774, 0.8127, 0.3983], ["O", 0.9266, 0.463, 0.6458], ["O", 0.4596, 0.5058, 0.2862], ["Nb", 0.1925, 0.1062, 0.3331], ["Si", 0.6546, 0.5352, 0.8557], ["O", 0.5786, 0.1574, 0.8057], ["O", 0.4915, 0.7936, 0.548], ["Si", 0.5161, 0.9936, 0.8235], ["O", 0.0184, 0.9264, 0.3082], ["O", 0.4614, 0.1583, 0.6663], ["O", 0.1303, 0.0172, 0.5597], ["O", 0.1555, 0.4422, 0.3381], ["Si", 0.6698, 0.8496, 0.2548], ["Si", 0.901, 0.3356, 0.2456], ["O", 0.3549, 0.1741, 0.7504], ["O", 0.0261, 0.1955, 0.5465], ["O", 0.8504, 0.0335, 0.906], ["Si", 0.0917, 0.4412, 0.8565], ["O", 0.5969, 0.2071, 0.5853], ["O", 0.5892, 0.7687, 0.6335], ["O", 0.9825, 0.694, 0.8015], ["O", 0.246, 0.1564, 0.4818], ["Si", 0.8288, 0.5316, 0.6587], ["Si", 0.3832, 0.4933, 0.8426], ["O", 0.9331, 0.0406, 0.7385], ["O", 0.9946, 0.2621, 0.6622], ["O", 0.4986, 0.1754, 0.397], ["Si", 0.561, 0.29, 0.4409], ["O", 0.975, 0.3296, 0.1976], ["O", 0.8581, 0.5821, 0.7138], ["O", 0.3461, 0.1517, 0.8915], ["Nb", 0.3309, 0.8151, 0.5419], ["Nb", 0.3413, 0.8055, 0.727], ["O", 0.1345, 0.7845, 0.8872], ["O", 0.7073, 0.4516, 0.5379], ["Nb", 0.8239, 0.1183, 0.8596], ["O", 0.9785, 0.5075, 0.4517], ["O", 0.6894, 0.0027, 0.2466], ["O", 0.9705, 0.1941, 0.3741], ["O", 0.6242, 0.7223, 0.7248], ["O", 0.6781, 0.4871, 0.2238], ["O", 0.9207, 0.4856, 0.2622], ["O", 0.2519, 0.4845, 0.8713], ["O", 0.1144, 0.0422, 0.3929], ["O", 0.7851, 0.825, 0.2274], ["Si", 0.6876, 0.295, 0.8367], ["Nb", 0.8121, 0.6458, 0.5585], ["O", 0.8217, 0.2268, 0.4393], ["O", 0.3358, 0.3411, 0.8174], ["O", 0.3387, 0.0717, 0.3228], ["O", 0.6734, 0.5985, 0.8019], ["O", 0.0779, 0.2972, 0.4584], ["O", 0.4308, 0.9687, 0.8735], ["O", 0.8922, 0.8277, 0.5391], ["O", 0.3016, 0.2942, 0.3528], ["Nb", 0.9522, 0.011, 0.5728], ["O", 0.4375, 0.2989, 0.5464], ["O", 0.9379, 0.2659, 0.29], ["O", 0.1972, 0.289, 0.7348], ["O", 0.2834, 0.3996, 0.5145], ["O", 0.6007, 0.366, 0.8586], ["Nb", 0.2629, 0.3879, 0.3003], ["Si", 0.6099, 0.0881, 0.2586], ["O", 0.726, 0.2519, 0.2431], ["Si", 0.6169, 0.7866, 0.5764], ["O", 0.0107, 0.4836, 0.8964], ["O", 0.9098, 0.0255, 0.4478], ["O", 0.0697, 0.9011, 0.4706], ["O", 0.2617, 0.4855, 0.2402], ["Si", 0.8542, 0.3843, 0.4224], ["O", 0.0968, 0.5495, 0.8159], ["Si", 0.3233, 0.0919, 0.699], ["O", 0.2515, 0.7746, 0.5964], ["Nb", 0.9823, 0.6255, 0.8615], ["O", 0.3147, 0.9697, 0.5157], ["O", 0.6564, 0.9781, 0.8276], ["O", 0.2133, 0.6832, 0.4955], ["O", 0.5806, 0.3171, 0.3142], ["O", 0.5092, 0.7368, 0.2415], ["O", 0.7397, 0.2248, 0.8792], ["O", 0.2862, 0.93, 0.7059], ["O", 0.7271, 0.2085, 0.6649], ["O", 0.6382, 0.6559, 0.5609], ["O", 0.8246, 0.4257, 0.8137], ["O", 0.4729, 0.3688, 0.4541], ["Si", 0.0499, 0.5656, 0.5039], ["O", 0.9714, 0.6324, 0.5318], ["Si", 0.9935, 0.9444, 0.4315], ["Si", 0.5038, 0.1646, 0.3399], ["O", 0.9135, 0.3651, 0.7318], ["O", 0.5782, 0.083, 0.3156], ["Si", 0.5813, 0.2923, 0.5413], ["O", 0.0599, 0.4403, 0.5312], ["O", 0.4661, 0.0371, 0.2298], ["O", 0.8606, 0.6602, 0.6232], ["O", 0.9015, 0.3947, 0.366], ["O", 0.8068, 0.6124, 0.8826], ["O", 0.7181, 0.4024, 0.4225], ["O", 0.6672, 0.4099, 0.6496], ["O", 0.4013, 0.871, 0.7891], ["O", 0.4428, 0.6088, 0.7995], ["O", 0.4812, 0.5207, 0.1887], ["Si", 0.5595, 0.5999, 0.7644], ["Nb", 0.7345, 0.4543, 0.2765], ["Nb", 0.0506, 0.1414, 0.695], ["O", 0.1928, 0.093, 0.6755], ["O", 0.7074, 0.8362, 0.3108], ["Si", 0.3609, 0.3132, 0.4993], ["Si", 0.9405, 0.1804, 0.432], ["O", 0.5174, 0.5365, 0.8785], ["O", 0.0043, 0.2758, 0.8419], ["Nb", 0.8485, 0.7999, 0.3321], ["Si", 0.1136, 0.335, 0.5149], ["Si", 0.9887, 0.327, 0.3431], ["O", 0.7986, 0.6199, 0.3156], ["Si", 0.6118, 0.2429, 0.6423], ["O", 0.1446, 0.6536, 0.729], ["O", 0.3695, 0.6596, 0.6966], ["Nb", 0.9721, 0.5478, 0.7572], ["H", 0.0765, 0.3753, 0.1988], ["H", 0.7923, 0.825, 0.193], ["H", 0.56, 0.5039, 0.1936], ["H", 0.4679, 0.0379, 0.1954], ["H", 0.4259, 0.2406, 0.8814], ["H", 0.272, 0.1395, 0.8702], ["H", 0.236, 0.8405, 0.8817], ["H", 0.4058, 0.0415, 0.8817]]}, "structure_after_r2scan": {"lattice_angstrom": [[11.0, 0.0, 0.0], [-5.5, 9.526, 0.0], [0.0, 0.0, 28.044]], "sites_fractional": [["Mo", 0.1505, 0.6698, 0.0482], ["S", 0.817, 0.3361, 0.9926], ["S", 0.8163, 0.3365, 0.104], ["Mo", 0.3164, 0.0026, 0.0479], ["S", 0.9829, 0.6687, 0.9927], ["S", 0.9835, 0.669, 0.104], ["Mo", 0.1502, 0.1694, 0.0478], ["S", 0.817, 0.8359, 0.9927], ["S", 0.8166, 0.8362, 0.104], ["Mo", 0.3177, 0.5032, 0.048], ["S", 0.9842, 0.1715, 0.9928], ["S", 0.9841, 0.1692, 0.1038], ["Mo", 0.4836, 0.8373, 0.0474], ["S", 0.151, 0.503, 0.9929], ["S", 0.152, 0.5038, 0.1039], ["Mo", 0.483, 0.3358, 0.0481], ["S", 0.1491, 0.0018, 0.9921], ["S", 0.1504, 0.0031, 0.1037], ["Mo", 0.6498, 0.6697, 0.0481], ["S", 0.3171, 0.3363, 0.992], ["S", 0.3156, 0.3351, 0.1034], ["Mo", 0.8172, 0.0034, 0.048], ["S", 0.4838, 0.67, 0.9918], ["S", 0.4835, 0.6724, 0.1028], ["Mo", 0.6506, 0.1698, 0.0484], ["S", 0.3159, 0.836, 0.992], ["S", 0.3175, 0.8369, 0.1036], ["Mo", 0.8165, 0.5025, 0.0482], ["S", 0.4846, 0.1697, 0.9925], ["S", 0.483, 0.1688, 0.1039], ["Mo", 0.9835, 0.8358, 0.0484], ["S", 0.6497, 0.5025, 0.9924], ["S", 0.6499, 0.5027, 0.1033], ["Mo", 0.9839, 0.3369, 0.0486], ["S", 0.6511, 0.0044, 0.9922], ["S", 0.65, 0.0025, 0.1038], ["O", 0.4819, 0.4437, 0.7377], ["O", 0.7541, 0.9353, 0.5663], ["O", 0.5741, 0.2197, 0.4874], ["Si", 0.4462, 0.5885, 0.2331], ["O", 0.5309, 0.898, 0.7073], ["Si", 0.5419, 0.761, 0.6907], ["O", 0.956, 0.9985, 0.6352], ["O", 0.1763, 0.2399, 0.2791], ["Si", 0.1944, 0.0091, 0.5077], ["Si", 0.8924, 0.3059, 0.6732], ["Si", 0.3435, 0.3037, 0.7574], ["O", 0.8889, 0.8362, 0.393], ["O", 0.9231, 0.4504, 0.6453], ["O", 0.4741, 0.5353, 0.2857], ["Nb", 0.2058, 0.1431, 0.3335], ["Si", 0.6496, 0.5123, 0.8568], ["O", 0.57, 0.1322, 0.8058], ["O", 0.4895, 0.7913, 0.5539], ["Si", 0.5064, 0.9693, 0.8251], ["O", 0.0292, 0.9695, 0.3065], ["O", 0.459, 0.1335, 0.6617], ["O", 0.1324, 0.0153, 0.5583], ["O", 0.1617, 0.4719, 0.3377], ["Si", 0.6841, 0.8769, 0.2512], ["Si", 0.9129, 0.3558, 0.2448], ["O", 0.3657, 0.1706, 0.7463], ["O", 0.0255, 0.1902, 0.5452], ["O", 0.8409, 0.0135, 0.9072], ["Si", 0.0848, 0.4149, 0.8563], ["O", 0.6013, 0.2005, 0.5821], ["O", 0.6008, 0.7748, 0.6378], ["O", 0.9764, 0.6696, 0.8024], ["O", 0.2511, 0.1612, 0.4818], ["Si", 0.8237, 0.5161, 0.66], ["Si", 0.3804, 0.4743, 0.8432], ["O", 0.9395, 0.0343, 0.737], ["O", 0.9982, 0.2527, 0.659], ["O", 0.5074, 0.199, 0.3939], ["Si", 0.5661, 0.3026, 0.4407], ["O", 0.9828, 0.3388, 0.1977], ["O", 0.8517, 0.5614, 0.7154], ["O", 0.3386, 0.1324, 0.8921], ["Nb", 0.3349, 0.8217, 0.5447], ["Nb", 0.3338, 0.7892, 0.7283], ["O", 0.1287, 0.76, 0.8883], ["O", 0.7097, 0.4505, 0.537], ["Nb", 0.8155, 0.0925, 0.8591], ["O", 0.9847, 0.5159, 0.4554], ["O", 0.694, 0.0261, 0.2438], ["O", 0.9877, 0.2193, 0.374], ["O", 0.6276, 0.7191, 0.7291], ["O", 0.695, 0.5149, 0.2208], ["O", 0.9383, 0.5092, 0.2596], ["O", 0.2458, 0.4605, 0.871], ["O", 0.131, 0.0644, 0.3927], ["O", 0.8107, 0.8637, 0.2271], ["Si", 0.681, 0.2707, 0.8363], ["Nb", 0.8107, 0.6415, 0.561], ["O", 0.8289, 0.2387, 0.4389], ["O", 0.3373, 0.3263, 0.8155], ["O", 0.3514, 0.1114, 0.3186], ["O", 0.6714, 0.5821, 0.8038], ["O", 0.0871, 0.3099, 0.4595], ["O", 0.423, 0.948, 0.8755], ["O", 0.8927, 0.8218, 0.5396], ["O", 0.3136, 0.329, 0.3539], ["Nb", 0.9528, 0.0057, 0.5723], ["O", 0.4409, 0.2966, 0.5472], ["O", 0.9411, 0.2858, 0.2912], ["O", 0.202, 0.2806, 0.7328], ["O", 0.2855, 0.4, 0.5182], ["O", 0.5948, 0.3429, 0.8579], ["Nb", 0.2763, 0.4246, 0.3006], ["Si", 0.6181, 0.1148, 0.2555], ["O", 0.7384, 0.2781, 0.2416], ["Si", 0.6184, 0.7855, 0.5803], ["O", 0.0047, 0.4589, 0.8961], ["O", 0.9184, 0.0406, 0.4455], ["O", 0.0707, 0.9085, 0.4682], ["O", 0.2765, 0.5183, 0.2405], ["Si", 0.8608, 0.3978, 0.4244], ["O", 0.0889, 0.523, 0.8155], ["Si", 0.3258, 0.0798, 0.6968], ["O", 0.2509, 0.7877, 0.5982], ["Nb", 0.9771, 0.6016, 0.8625], ["O", 0.3164, 0.9696, 0.513], ["O", 0.6435, 0.9497, 0.8294], ["O", 0.218, 0.682, 0.5006], ["O", 0.6019, 0.3505, 0.313], ["O", 0.531, 0.7582, 0.2335], ["O", 0.7337, 0.2017, 0.8786], ["O", 0.2829, 0.9182, 0.708], ["O", 0.7282, 0.1923, 0.6611], ["O", 0.6374, 0.653, 0.5648], ["O", 0.8172, 0.4, 0.8123], ["O", 0.477, 0.3788, 0.4561], ["Si", 0.0535, 0.5664, 0.5084], ["O", 0.9748, 0.631, 0.5371], ["Si", 0.0035, 0.9614, 0.4286], ["Si", 0.5161, 0.1954, 0.3366], ["O", 0.9096, 0.3443, 0.73], ["O", 0.5846, 0.1081, 0.3125], ["Si", 0.5844, 0.2906, 0.5402], ["O", 0.0589, 0.4372, 0.5346], ["O", 0.4767, 0.0722, 0.2267], ["O", 0.8524, 0.6473, 0.626], ["O", 0.9088, 0.4141, 0.368], ["O", 0.8015, 0.5861, 0.8839], ["O", 0.7255, 0.4173, 0.4255], ["O", 0.6629, 0.3919, 0.65], ["O", 0.3872, 0.8473, 0.7913], ["O", 0.4419, 0.5949, 0.8016], ["O", 0.4758, 0.5168, 0.1887], ["Si", 0.5612, 0.5911, 0.7666], ["Nb", 0.754, 0.4836, 0.2732], ["Nb", 0.0559, 0.1344, 0.6933], ["O", 0.1968, 0.0846, 0.6733], ["O", 0.7136, 0.8606, 0.308], ["Si", 0.364, 0.3162, 0.5012], ["Si", 0.9509, 0.1971, 0.4315], ["O", 0.5123, 0.5133, 0.8797], ["O", 0.998, 0.2504, 0.8418], ["Nb", 0.8615, 0.8311, 0.3271], ["Si", 0.1156, 0.3354, 0.517], ["Si", 0.9975, 0.3503, 0.3435], ["O", 0.8254, 0.6561, 0.3088], ["Si", 0.6118, 0.227, 0.64], ["O", 0.1392, 0.6341, 0.7288], ["O", 0.3733, 0.6511, 0.6976], ["Nb", 0.9671, 0.5246, 0.7579], ["H", 0.0831, 0.3959, 0.1932], ["H", 0.8186, 0.8536, 0.1931], ["H", 0.5621, 0.5121, 0.19], ["H", 0.4776, 0.0883, 0.1927], ["H", 0.4198, 0.2205, 0.882], ["H", 0.2661, 0.1196, 0.8699], ["H", 0.2307, 0.818, 0.8833], ["H", 0.3979, 0.0208, 0.8835]]}, "definitions": "The barrier for holes is the channel's valence edge less the insulator's, and that for electrons is the insulator's conduction edge less the channel's. By our own rule, the glass's valence edge passes over one filled level for every 20 anions, which in oxides usually puts it 0.2 to 0.7 eV under the highest, and with nitrogen can put it further. Its conduction edge passes over up to as many empty levels that are spread over fewer than ten atoms.", "run_times": ["r²SCAN and HSE06 on the channel in our DFT code, 2 runs (3 to 12 atoms): 8 to 30 s each on 16 vCPUs (AMD EPYC, Intel Xeon).", "melt, quench and vibrations of the glass with PET-MAD, 6 runs (107 atoms): 1,964 to 2,079 s each on 4 vCPUs (AMD EPYC).", "r²SCAN relaxation of the glass in our DFT code, 6 runs (107 atoms): 195 to 845 s each on 16 vCPUs (AMD EPYC).", "levels of the glass in our DFT code, once with HSE06 and twice with dielectric-dependent PBE0, 6 runs (107 atoms): 280 to 565 s each on 16 vCPUs (AMD EPYC, Intel Xeon).", "melt and quench of the film with PET-MAD, 16 runs (138 atoms): 1,981 to 4,602 s each on 4 vCPUs (AMD EPYC).", "relaxation of the sheet on the film with PET-MAD and D3, 16 runs (174 atoms): 492 to 724 s each on 4 vCPUs (AMD EPYC).", "r²SCAN+rVV10 relaxation of the stack in our DFT code, 16 runs (174 atoms): 58 to 160 s each on 16 vCPUs (AMD EPYC)."]}